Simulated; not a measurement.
{"formula": "K3SrNp2O9", "space_group": "P3m1", "property": "Bader charges", "method": {"name": "r²SCAN+U (U = 1 eV on Np), with Bader's analysis of the density", "program": "our DFT code", "known_error": "In our tests on over 100 crystals, our DFT code's and VASP's mean charges of an element differed by 0.01 e in the median, and by about 0.3 e at most, in perchlorates, where our DFT code's match a calculation with all the electrons."}, "notes": ["Sites are numbered by element in the order of the structure's list, and are given only where an element's atoms differ by 0.05 e or more.", "A Bader charge is not an oxidation state: in a salt it's usually smaller, and in an alloy it also counts how the atoms share the space.", "Our own script averages the atoms' charges, and gives any maximum of the density on a bond between two like atoms of a non-metal or metalloid to those atoms.", "The values leave out spin–orbit coupling.", "The remaining notes are on the crystal's structure and ground state.", "The ground state's moments on neptunium are the spins alone, without the orbital moments that spin–orbit coupling brings. The real moments on neptunium, and their order, may be quite different, or they may vanish.", "With spin–orbit coupling a gap in r²SCAN+U is usually too narrow, so it needn't be nearer the real one than the gap without.", "r²SCAN+U can choose the wrong magnetic order, or give one to a crystal that really has none.", "With a U, an order of the f orbitals can distort a crystal far more than it really does."], "caution": "The crystal's structure or ground state is in some doubt; see the notes after the results.", "values": {"mean_charges_e": {"K": 0.87, "Sr": 1.63, "Np": 2.87, "O": -1.11}, "charges_of_unlike_sites_e": {"Np1": 2.93, "Np2": 2.81, "O1": -1.08, "O2": -1.11, "O3": -1.14}, "mean_basin_volumes_Å3": {"K": 19.5, "Sr": 16.3, "Np": 13.7, "O": 16.1}}, "structure": {"cell": {"a": 6.137, "c": 7.579}, "sites": [["K", "1a", 0, 0, 0], ["K", "1b", "1/3", "2/3", 0.3295], ["K", "1c", "2/3", "1/3", 0.6494], ["Sr", "1a", 0, 0, 0.4927], ["Np", "1b", "1/3", "2/3", 0.8364], ["Np", "1c", "2/3", "1/3", 0.1539], ["O", "3d", 0.1831, 0.8169, 0.6882], ["O", "3d", 0.4955, 0.5045, 0.991], ["O", "3d", 0.8185, 0.1815, 0.3016]], "relaxed_in": "r²SCAN+U (U = 1 eV on Np)", "starting_structure": "a calculated one from the Alexandria database"}, "ground_state": {"method": "r²SCAN+U", "program": "our DFT code", "energy_above_hull_meV_per_atom": 70, "magnetic_order": "ferromagnetic", "kind_of_order_is_decided_in_this_method": false}, "notes_on_the_results": {"notes": ["The remaining notes are on the crystal's structure and ground state.", "The crystal's relaxation began in space group P-3m1 with 15 atoms in the primitive cell, and didn't keep that symmetry.", "The magnetic order is undecided, since the lowest states are too close to rank with confidence."]}, "run_times": {"this_property": ["Our DFT code, r²SCAN+U single point with Bader charges (15 atoms, 144 k-points, spin-polarised): 85 s on 4 vCPUs (Intel Xeon)."]}}